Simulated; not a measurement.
{"formula": "C12H10MnN4O10", "space_group": "C2/c", "property": "refractive index and optical absorption", "method": {"name": "r²SCAN+rVV10 by independent particles, moved to HSE06's gap, without excitons, local fields, phonons or spin–orbit coupling", "program": "dft", "known_error": "We have no test on magnets, and in our tests on 54 other crystals with direct gaps over 1.2 eV, it missed the refractive index measured below the gap by 3% on average."}, "notes": ["The onsets share the error of HSE06's gap. In our tests on eight chalcogenides of divalent manganese, HSE06 missed the measured gap by 0.3 eV on average, and was about 1 eV too narrow in the one oxide.", "Coordinates of k are in the reciprocal axes of the conventional cell.", "The remaining notes are on the crystal's structure and ground state.", "Without a U, the gap in r²SCAN+rVV10 of a compound with moments on an open d shell can be several times too narrow.", "r²SCAN+rVV10 can choose the wrong magnetic order, or give one to a crystal that really has none."], "caution": "Some of these results are doubtful; see the notes after them.", "structure": {"cell": {"a": 14.279, "b": 8.247, "c": 12.837, "beta": 114.11}, "sites": [["Mn", "4e", 0, 0.0112, 0.25], ["C", "8f", 0.0085, 0.1873, 0.9542], ["C", "8f", 0.0174, 0.2754, 0.4687], ["C", "8f", 0.0568, 0.3183, 0.1514], ["C", "8f", 0.1161, 0.1336, 0.9784], ["C", "8f", 0.1599, 0.1885, 0.6743], ["C", "8f", 0.185, 0.2819, 0.5989], ["O", "8f", 0.0851, 0.2071, 0.2245], ["O", "8f", 0.0789, 0.4654, 0.1697], ["O", "8f", 0.1278, 0.0401, 0.9071], ["O", "8f", 0.1427, 0.4405, 0.872], ["O", "8f", 0.186, 0.1846, 0.0687], ["N", "8f", 0.0631, 0.1453, 0.6478], ["N", "8f", 0.1139, 0.3253, 0.4977], ["H", "8f", 0.1196, 0.516, 0.289], ["H", "8f", 0.1365, 0.4676, 0.4222], ["H", "8f", 0.2174, 0.1519, 0.7568], ["H", "8f", 0.2174, 0.3905, 0.9029], ["H", "8f", 0.2628, 0.3237, 0.6215]], "relaxed_in": "r²SCAN+rVV10", "starting_structure": "a measured one from the Crystallography Open Database"}, "values": {"refractive_index_at_long_wavelengths": 1.74, "electronic_permittivity": 3.04, "refractive_index_at_589_nm": 1.78, "refractive_index_at_589_nm_by_polarisation": {"along b": 1.7, "at 32° from c": 1.75, "at 56° from a": 1.89}, "birefringence_at_long_wavelengths": 0.18, "birefringence_at_589_nm": 0.199, "abbe_number": 26, "onset_of_direct_absorption_at_1_per_μm_eV": 3.14, "onset_above_band_gap_eV": 0.29, "onset_of_direct_absorption_at_10_per_μm_eV": 4.54, "direct_absorption_at_589_nm_per_μm": 0, "efficiency_of_an_ideal_solar_cell_0.5_μm_thick_by_direct_absorption_percent": 2.3}, "ground_state": {"method": "r²SCAN+rVV10", "program": "dft", "energy_above_hull_meV_per_atom": 192, "magnetic_order": "antiferromagnetic", "kind_of_order_is_decided_in_this_method": false}, "notes_on_the_results": {"notes": ["Every transition is moved up by 1.70 eV, which makes the least direct gap 2.85 eV, as in HSE06. That is also its band gap.", "The transition across r²SCAN+rVV10's least direct gap, at a point near k = (0.57, 0, −0.48), is forbidden or nearly so: its Kane energy 2|p|²/m is under 0.01 eV. No transition at that point up to 3.0 eV higher has a mean Kane energy of 1 eV.", "Some polarisation reaches 1 per μm at 2.85 eV, and each has done so by 3.87 eV. But they don't all reach it at once until 4.92 eV.", "Up to 10 eV, the mean ε₂, smoothed by 0.1 eV, has 7 peaks, of which the lowest in energy and the most prominent are 0.23 at 3.9 eV, 2.2 at 5.4 eV, 3.8 at 6.1 eV and 3.2 at 8.6 eV.", "Sunlight (AM1.5G) offers 2.8 mA/cm² above the band gap of 2.85 eV, of which a film 500 nm thick on a mirror, with no reflection at its front, absorbs 1.0. With only the radiative loss of a perfect absorber with that gap, a film's efficiency would be 2.3%. That is as uncertain as the absorption near the edge.", "The shift exceeds the gap that it corrects, so the strength of the absorption near the edge is uncertain. Where that absorption is strong, the index is uncertain too, even at long wavelengths. In a magnet one shift for all transitions is crude, and those within an ion's own shell, which colour many such crystals, are missing. Local fields would lower the index and the absorption most for light polarised perpendicular to its chains.", "The remaining notes are on the crystal's structure and ground state.", "Its volume ends 5% smaller than in the measured structure from which it began. The calculation leaves out thermal and zero-point expansion.", "The magnetic order is undecided, since the lowest states are too close to rank with confidence.", "The gap depends on the order: in r²SCAN+rVV10 and on the same k-points, another state, with a net moment of 5.0 μB per formula unit, has a gap that is 0.09 eV narrower."]}, "run_times": {"this_property": ["HSE06 single point with band energies (74 atoms, 15 k-points, bands at 7 k-points, spin-polarised): 2.3 min on 32 vCPUs (Intel Xeon).", "r²SCAN+rVV10 single point with independent-particle optics (74 atoms, 75 k-points, 335 bands, k·p interpolation between the k-points, spin-polarised): 4.0 min on 16 vCPUs (AMD EPYC).", "r²SCAN+rVV10 single point with independent-particle optics (74 atoms, 75 k-points, 1 k-point for the optics, 98 empty bands, spin-polarised): 4.8 min on 16 vCPUs (AMD EPYC).", "Together these used 3.6 vCPU-hours."]}}